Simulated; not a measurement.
{"step": "SiBr3I* → SiBr2I* + Br*", "face": "tetragonal MoSi₂(110)", "about": "Part of a network of reactions for the thermal atomic layer deposition of MoSi2 on itself. The slab was cut from the crystal at rev-vdW-DF2's lattice (a = 3.215, c = 7.867 Å), and is 6.8 Å thick, with its lowest 50% of atoms held and Mo and Si outermost. In rev-vdW-DF2 its surface energy is 8% above that of the lowest face that was tried, (112), at chemical potentials midway between those of the film's equilibria with its two neighbouring solids. In rev-vdW-DF2's tests of this slab with Cl, CO and an adatom, a finer k-mesh than the energies' moved an energy of adsorption by up to 0.005 eV (0.2%), a wider cell (where the site was the same) by 0.007 eV (0.3%), and more held layers by 0.04 eV (2.1%), where the percentages are of those energies' mean size. The film is taken to be this form of the crystal, though it may grow in another, or be amorphous.", "method": "Plane-wave PAW DFT in our DFT code. rev-vdW-DF2 made the structures and vibrations, from starts that learned potentials proposed, and r²SCAN+rVV10, optB88-vdW and RPBE are single points on those structures. optB88-vdW is close kin to rev-vdW-DF2, so their agreement shows little, and RPBE has no dispersion, so it binds large fragments too weakly. A star marks what is adsorbed. Each fragment is alone in its cell on a clean face, where a film that grows is crowded and rough. Energies are electronic, with no zero-point energy unless they say so. The slab is Mo28Si56, with its lowest 42 atoms held, in a cell of 1.25 nm² by 25 Å, with a dipole correction. Its k-mesh is 2×2 shifted for structures and 3×3 for energies, which are extrapolated from a Gaussian smearing of 0.2 eV. Each energy had a search for lower electronic states. rev-vdW-DF2's also tested for a magnet, and the other methods have spin only where it found one. Wavenumbers are with the slab held still, so by the reduced mass the stretch of a bond to one of its atoms is too low, by up to about half where that atom is much the lighter. Reactants and products are each at their lowest found, and apart, from runs that aren't among those timed here. For a metal complex that any cycle doses, a whole silane, H2, O2, O3 and N2O, that is only among the forms in which it lands from the gas. Free molecules and solids were relaxed in rev-vdW-DF2 too, in cells and meshes of their own, and each method has one cutoff for them and the slab. Atoms count as bonded within 1.22 times the sum of their covalent radii plus 0.1 Å, and hollows of different stacking aren't told apart.", "search": "The learned potential PET-MAD began 18 scans and 40 guesses with the bonds half made, and refined the lowest, which it also tried at 24 other places. Another learned potential climbed from 32 copies of the lowest tops. DFT tried 3 of the lowest paths, and a lower one may exist. Moves between sites and conformers are taken to be faster than the step. One calculator jumped between all these structures, which is the likely cause of any warning on its trajectory's energy.", "known_errors": ["Against 15 barriers of small molecules on Ru, Rh, Ir and NiAl, derived from measurements (three are those of functionals that match molecular beams, one of them RPBE), the mean absolute error was 0.41 eV (46% of the mean size) in rev-vdW-DF2, 0.50 (55%) in r²SCAN+rVV10, 0.35 (39%) in optB88-vdW and 0.16 (18%) in RPBE. On average rev-vdW-DF2 put the 7 from the gas 0.56 eV (77%) too low, the 5 splittings on the surface 0.29 eV (31%) too low and the 3 recombinations 0.28 eV (22%) too high. In rev-vdW-DF2, 29 differences between them of over 0.2 eV (0.87 on average) were 58% off, and 86% had the right sign. So rev-vdW-DF2 missed our pass mark (0.2 eV and 25%, with differences under 50% off and 85% right in sign). RPBE met it. Trends between faces are barely tested. No measured case had a halogen, a precursor or a large ligand, or was on Mo or a silicide.", "A random 162 steps were searched again on PET-MAD alone, about three times as hard and from another seed. In rev-vdW-DF2 its top was over 0.1 eV lower (about 14% of a typical barrier) in 24, and that much higher in 11. Only 10 of the lower ones were converged saddles that lead to the products, and those were at most 0.5 eV lower.", "As a test of the program alone, VASP made r²SCAN+rVV10 single points on the same structures for 1099 steps of smaller fragments without spin. Its barriers differed from our DFT code's by a mean 0.004 eV (0.6% of their mean size), and by at most 0.03."], "outcome": "The top is a saddle that was converged on DFT's forces, with a negative curvature along its mode. DFT relaxations from its two sides gave the structures before and after it. Those could stop at 0.05 eV/Å, so either may be a shelf and no true minimum.", "top_above_the_reactants_eV": {"rev-vdW-DF2": 0.31, "r²SCAN+rVV10": 0.31, "optB88-vdW": 0.3, "RPBE": 0.29, "range": "0.02 eV, 7% of their mean size (0.01 eV without RPBE)"}, "top_above_the_free_molecule_eV": {"rev-vdW-DF2": -2.45, "r²SCAN+rVV10": -2.29, "optB88-vdW": -2.48, "RPBE": -0.85, "range": "1.63 eV, 81% of their mean size (0.19 eV without RPBE)", "signs": "agree"}, "reaction_energy_eV": {"rev-vdW-DF2": -0.7, "r²SCAN+rVV10": -0.72, "optB88-vdW": -0.66, "RPBE": -0.71, "range": "0.06 eV, 9% of their mean size (0.06 eV without RPBE)", "signs": "agree"}, "rates": {"about": "By transition-state theory, at kT/h over the highest in free energy of the top and the two sides, with no tunnelling, diffusion or count of equivalent paths. Where two fragments meet, a constant is per site, and is to be multiplied by both coverages. The adsorbate's atoms vibrate harmonically on a rigid slab, with imaginary modes and those under 50 cm⁻¹ raised to that, which understates the entropy of what is loosely bound.", "°C": [200, 300, 400], "forward": {"rev-vdW-DF2_zero_point_change_to_the_top_eV": 0.0, "rev-vdW-DF2_prefactor_over_the_top_at_300_°C_per_s": "2.3e+12", "log10_rate_constant_per_s": {"rev-vdW-DF2": [9.1, 9.6, 10.0], "r²SCAN+rVV10": [9.0, 9.6, 10.0], "optB88-vdW": [9.1, 9.7, 10.1], "RPBE": [9.2, 9.8, 10.2], "range": [0.2, 0.2, 0.2], "range_without_RPBE": [0.1, 0.1, 0.1]}}, "backward": {"rev-vdW-DF2_zero_point_change_to_the_top_eV": 0.0, "rev-vdW-DF2_prefactor_over_the_top_at_300_°C_per_s": "1.1e+12", "log10_rate_constant_per_s": {"rev-vdW-DF2": [1.3, 3.1, 4.5], "r²SCAN+rVV10": [1.0, 2.9, 4.3], "optB88-vdW": [1.7, 3.5, 4.8], "RPBE": [1.3, 3.2, 4.5], "range": [0.7, 0.6, 0.5], "range_without_RPBE": [0.7, 0.6, 0.5]}}, "from_the_gas": {"about": "Of an ideal gas that is trapped at every collision, and then either leaves or takes this step, on 15 sites a nm².", "collisions_per_site_and_s_at_10_Pa": [4100.0, 3700.0, 3400.0], "log10_chance_per_collision": {"rev-vdW-DF2": [0.0, 0.0, 0.0], "r²SCAN+rVV10": [0.0, 0.0, 0.0], "optB88-vdW": [0.0, 0.0, 0.0], "RPBE": [0.0, 0.0, 0.0], "range": [0.0, 0.0, 0.0], "range_without_RPBE": [0.0, 0.0, 0.0]}}}, "in_rev-vdW-DF2": {"apart": {"SiBr3I*": "Si to 1 Si; Br to 1 Mo (×2); I to 1 Mo", "Br*": "Br to 1 Mo", "SiBr2I*": "Br to 1 Mo; Si to 1 Mo and 1 Si; I to 1 Mo"}, "along_the_path": {"before": {"eV_against_the_top_on_the_structures_mesh": -0.33, "parting_Si2–Br4_Å": 2.55, "bonded": "Si to 1 Si; Br to 1 Mo (×2); I to 1 Mo"}, "top": {"eV_against_the_top_on_the_structures_mesh": 0.0, "parting_Si2–Br4_Å": 3.84, "bonded": "Si to 1 Si; Br to 1 Mo (×2); I to 1 Mo"}, "after": {"eV_against_the_top_on_the_structures_mesh": -0.03, "parting_Si2–Br4_Å": 4.21, "bonded": "Si to 1 Si; Br to 1 Mo; Br to 1 Mo and 1 Si; I to 1 Mo"}}, "at_the_top": {"bonds_to_the_slab_Å": {"Si2–Si(s)": [2.44], "Br3–Mo(s)": [2.75], "Br4–Mo(s)": [2.66], "I5–Mo(s)": [2.88]}, "own_bonds_Å": {"Br1–Si2": 2.25, "Si2–Br3": 2.39, "Si2–I5": 2.62}, "bader_charge_e": -0.86, "bader_charges_e": {"Br1": -0.6, "Si2": 1.13, "Br3": -0.55, "Br4": -0.52, "I5": -0.33}, "work_function_eV": {"clean": 4.45, "with_it": 4.8}, "d_band_centre_of_the_bonded_atoms_when_clean_eV": -0.11, "largest_move_of_a_slab_atom_Å": 0.24, "wavenumbers_cm-1": "29i 28 34 37 46 66 76 84 98 112 125 149 275 295 411", "structure_Å": "Br1 0.00 0.00 4.64; Si2 0.20 -1.01 2.63; Br3 2.50 -1.63 2.70; Br4 -1.34 2.51 2.44; I5 -1.43 -3.05 2.81; Si(s) -0.08 -0.75 0.22; Mo(s) 2.55 -1.36 -0.04; Mo(s) -0.93 1.69 -0.06; Mo(s) -1.75 -2.85 -0.05"}}, "run_times": ["a search for a fragment's poses with the learned potential PET-MAD (89 atoms): 680 s on 16 vCPUs (AMD EPYC).", "a search for a step's saddles with the learned potential PET-MAD (89 atoms): 763 s on 16 vCPUs (AMD EPYC).", "rev-vdW-DF2 search for a saddle and its ends in our DFT code, with the learned potential PET-MAD choosing the steps, 2 runs (89 atoms): 284 to 560 s each on 16 vCPUs (Intel Xeon).", "rev-vdW-DF2 relaxation of a slab in our DFT code (84 atoms): 23 s on 16 vCPUs (AMD EPYC).", "rev-vdW-DF2 single point on a slab in our DFT code, with a search for lower electronic states, 3 runs (84 to 89 atoms): 23 to 641 s each on 16 vCPUs (AMD EPYC, Intel Xeon).", "r²SCAN+rVV10 single point on a slab in our DFT code, with a search for lower electronic states, 2 runs (84 to 89 atoms): 89 to 173 s each on 16 vCPUs (AMD EPYC, Intel Xeon).", "optB88-vdW single point on a slab in our DFT code, with a search for lower electronic states, 2 runs (84 to 89 atoms): 34 to 85 s each on 16 vCPUs (AMD EPYC, Intel Xeon).", "RPBE single point on a slab in our DFT code, with a search for lower electronic states, 2 runs (84 to 89 atoms): 37 to 46 s each on 16 vCPUs (AMD EPYC, Intel Xeon).", "searches for saddles and their ends with a learned potential, and not DFT (89 atoms): 16 s on one shared H100.", "rev-vdW-DF2 force constants of an adsorbate by finite differences in our DFT code (89 atoms): 397 s on 16 vCPUs (Intel Xeon)."]}